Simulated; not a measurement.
{"material": "amorphous SiO₂/largely crystalline HfO₂ with an oxide layer of 75% P and 25% Pa", "family": "dipole layers between amorphous silica and largely crystalline hafnia", "design": {"dopant": "P", "codopant": "Pa", "share": 25}, "added_cations_1e14_per_cm2": {"P": 5.44, "Pa": 1.81}, "method": "Learned potentials made this structure. NEP89 quenched the two films, and PET-MAD relaxed them, and then, with every mass set to 25 u, melted the middle of the stack at 5000 K, held it at 3200 K for 4.5 ps, cooled it to 1400 K in 9 ps and then to 100 K, and relaxed it. r²SCAN at 500 eV (PAW, Γ point, dipole correction) then relaxed it for up to 12 steps, towards 0.12 eV/Å. Atoms tagged 0 stayed where the potentials put them, and those tagged 2 moved as one body. The undoped stacks' and crystalline oxides' values were calculated beforehand in the DFT code, with the same PAW files. A threshold shift is the vacuum step of a blank, which is the same stack with a layer of HfO₂, less this stack's. In trials with P alone, no chain of bonds joined the silica to the hafnia in 3 of 16 cells. The shift of such a cell is that of two separate faces with the oxide between them, and not of a bonded gate stack.", "check_against_measurements": "This method missed its check: for six elements, differences between mean shifts were 0.32 V off, where 0.25 was allowed and predicting no change gives 0.44. That supports a large change's direction, and not its size. The other quantities are unchecked. No measured shift was compared for P. No measured shift was compared for Pa.", "limits": "There is no silicon channel, gate metal or fixed charge, and the layer was put at the interface by hand. The potentials have no explicit long-range electrostatics. PET-MAD's energies favour large dipoles more than r²SCAN's do, so it probably exaggerates differences between layers. The slab's free faces can set its gap. The melt's height is fixed by an assumed volume for each oxide, which the added thickness mostly repeats.", "note": "This is one small glass. Its step scatters from glass to glass by 0.6 to 1.2 V, depending on the layer, so only the mean of many is a prediction. A state's shares are as the DFT code divides it among the atoms, and another division would give other shares.", "zero_of_the_shifts": "The blank only adds HfO₂ to HfO₂, which should shift nothing, yet its vacuum step lies 0.26 ± 0.05 V from that of the stack with no layer, for an unknown cause. So the zero of these shifts is unsure by about that much, and those from the blank were mostly more negative than the measured ones.", "threshold_shift_of_all_cells_V": {"mean": -0.594, "standard_error": 0.094, "cells": 126, "mean_from_the_stack_with_no_layer": -0.326}, "r2SCAN": {"vacuum_step_hafnia_less_silica_eV": 0.078, "slab_gap_eV": 2.49, "highest_filled_state_shares": {"O": 0.95, "Si": 0.0, "Hf": 0.05, "P": 0.0, "Pa": 0.01}, "lowest_empty_state_shares": {"O": 0.08, "Si": 0.0, "Hf": 0.0, "P": 0.0, "Pa": 0.92}, "threshold_shift_V": -1.368, "largest_force_left_eV_per_angstrom": 0.102, "dopants": {"P": {"effective_coordination_number": 3.88, "oxygen_bond_angstrom": 1.534, "share_of_its_oxygens_on_Si": 0.22, "share_of_its_oxygens_on_Hf": 0.48}, "Pa": {"effective_coordination_number": 4.88, "oxygen_bond_angstrom": 2.138, "share_of_its_oxygens_on_Si": 0.09, "share_of_its_oxygens_on_Hf": 0.55}}, "Si_O_Si_bridges": 45, "oxygens_on_one_Si": 6, "O_O_bonds": 0}, "structure_from_the_learned_potentials": {"cell_angstrom": [10.5, 10.5, 30.0], "elements": "O O O Si O Si Si Si Si O O O Si O O Si O O Si O Si O O Si O Si O Si O Si O O O O O Si O O Si O Si O O O O O O Si O O O O O O O Si O Si Si Si Si O Si O O O O O Si O O O O Hf O Hf Hf O O O O O O O O O Hf Hf O O O Hf O Hf O O O O Hf O Hf O O O Hf O Hf Hf O O O O Hf Hf Hf O Hf Hf O Hf O O O Hf Hf Hf O O O Hf O Hf O O O O O O O O Hf O O O O O O P P O O Pa P O O O P O O O O P O O O O O O Pa P O O", "tags": "1010011110010111110000110000100011111101010100100001000111101011010101002212212212222111212111222221221121112122122111121111221212211121211112221111111111111111111111111111", "positions_angstrom": [[2.625, 5.507, 10.25], [8.64, 5.703, 7.409], [2.158, 9.804, 9.095], [5.654, 4.928, 6.599], [6.681, 10.021, 8.709], [5.322, 0.35, 8.478], [9.926, 5.998, 12.699], [2.313, 5.869, 11.805], [1.595, 4.803, 9.167], [6.353, 4.644, 8.046], [8.553, 8.902, 7.291], [3.401, 2.402, 16.239], [1.719, 0.686, 8.39], [7.625, 1.238, 11.322], [6.631, 6.154, 11.23], [9.07, 0.604, 10.955], [4.522, 0.869, 9.813], [10.233, 1.677, 11.407], [2.967, 1.622, 5.821], [2.766, 3.223, 5.51], [8.082, 9.222, 8.788], [2.188, 3.916, 7.879], [8.113, 8.111, 9.954], [1.084, 2.344, 10.785], [8.873, 7.211, 5.262], [7.969, 4.474, 8.256], [9.904, 9.843, 5.25], [2.728, 4.519, 6.464], [9.798, 7.215, 11.657], [0.227, 0.651, 5.791], [0.451, 7.987, 6.632], [4.494, 1.259, 5.328], [4.578, 4.022, 14.548], [9.051, 10.452, 9.455], [8.349, 4.615, 9.802], [3.358, 8.804, 8.62], [1.141, 1.726, 9.353], [5.045, 7.798, 12.339], [8.563, 2.838, 5.868], [2.548, 1.961, 11.431], [8.208, 5.837, 5.838], [6.557, 3.606, 11.422], [2.876, 1.287, 7.415], [5.108, 1.592, 12.211], [8.455, 3.114, 7.482], [5.592, 3.574, 5.734], [0.889, 5.421, 12.432], [9.53, 8.482, 6.078], [0.432, 0.506, 7.407], [6.58, 5.996, 5.791], [1.726, 0.815, 5.129], [9.266, 9.77, 11.876], [4.114, 5.325, 6.725], [0.811, 6.047, 8.418], [7.326, 1.817, 5.453], [8.684, 8.34, 11.473], [3.537, 9.974, 11.822], [3.893, 0.993, 11.342], [3.758, 8.424, 11.514], [1.43, 6.865, 7.166], [6.617, 2.166, 12.2], [1.761, 5.754, 6.015], [7.587, 4.792, 11.207], [0.798, 3.882, 10.271], [8.563, 4.352, 5.182], [2.539, 7.466, 11.979], [5.712, 1.647, 7.566], [4.412, 9.679, 7.77], [5.797, 2.002, 5.996], [4.085, 8.222, 9.949], [2.737, 7.598, 7.796], [9.898, 2.016, 5.487], [8.214, 3.036, 23.058], [9.687, 10.035, 24.442], [0.162, 6.092, 16.491], [9.689, 3.035, 24.442], [1.85, 8.285, 23.339], [6.576, 2.788, 16.461], [0.483, 4.783, 24.81], [2.963, 6.535, 23.055], [2.015, 8.174, 17.236], [5.684, 6.537, 22.861], [8.542, 1.286, 24.871], [3.291, 4.785, 24.869], [8.212, 6.538, 23.059], [9.136, 1.782, 17.7], [3.079, 5.122, 19.955], [0.279, 0.778, 17.52], [0.482, 8.286, 24.813], [7.144, 2.51, 13.669], [5.683, 10.035, 22.861], [3.308, 2.238, 18.259], [4.659, 4.898, 21.255], [0.168, 6.699, 20.686], [0.436, 3.034, 22.854], [5.731, 1.285, 24.818], [2.965, 3.035, 23.054], [8.542, 8.287, 24.871], [4.437, 3.034, 24.445], [1.49, 8.272, 21.167], [7.1, 1.286, 23.346], [3.29, 1.286, 24.868], [1.44, 6.444, 19.132], [7.048, 10.385, 16.566], [7.102, 4.786, 23.345], [3.897, 7.098, 20.132], [5.698, 6.566, 20.696], [10.473, 9.963, 20.866], [0.434, 10.034, 22.855], [6.597, 1.434, 21.252], [0.434, 6.536, 22.856], [8.543, 4.788, 24.87], [7.208, 1.438, 17.821], [7.098, 8.287, 23.348], [1.852, 4.784, 23.339], [9.482, 8.249, 20.593], [7.926, 8.929, 17.444], [2.099, 6.166, 17.088], [7.137, 4.859, 21.144], [4.434, 10.035, 24.445], [8.593, 5.915, 19.371], [8.748, 4.852, 15.526], [1.561, 4.776, 21.187], [5.628, 3.134, 20.56], [1.851, 1.286, 23.338], [9.688, 6.536, 24.442], [8.456, 7.296, 16.178], [5.732, 4.785, 24.815], [5.447, 5.326, 18.909], [4.435, 6.534, 24.445], [5.686, 3.034, 22.86], [6.109, 10.098, 20.635], [7.508, 3.452, 19.297], [3.623, 3.07, 20.105], [3.29, 8.285, 24.867], [6.693, 8.265, 21.234], [0.482, 1.286, 24.81], [4.263, 9.867, 20.12], [0.846, 10.012, 19.116], [1.623, 1.119, 21.307], [0.499, 2.593, 20.652], [2.962, 10.036, 23.055], [8.211, 10.036, 23.058], [5.73, 8.285, 24.82], [9.563, 4.187, 20.716], [1.256, 2.269, 18.777], [9.694, 9.63, 17.19], [5.525, 6.34, 17.722], [3.173, 4.468, 14.243], [6.182, 5.684, 16.527], [6.358, 6.15, 13.724], [6.707, 4.135, 15.047], [9.395, 6.231, 15.676], [2.2, 3.245, 14.242], [2.817, 4.486, 18.034], [8.717, 4.946, 12.377], [2.478, 1.829, 15.143], [7.363, 10.142, 19.078], [3.003, 0.828, 14.218], [1.108, 1.525, 15.801], [9.588, 1.239, 20.64], [8.268, 4.588, 20.012], [7.458, 8.081, 12.543], [2.948, 0.309, 17.907], [4.127, 6.832, 17.344], [2.63, 5.551, 15.144], [5.392, 1.891, 18.84], [9.807, 6.611, 14.19], [2.792, 8.953, 18.947], [6.342, 7.002, 12.514], [3.314, 5.007, 12.768], [6.328, 7.528, 18.312]]}, "structure_after_r2SCAN": {"cell_angstrom": [10.5, 10.5, 30.0], "elements": "O O O Si O Si Si Si Si O O O Si O O Si O O Si O Si O O Si O Si O Si O Si O O O O O Si O O Si O Si O O O O O O Si O O O O O O O Si O Si Si Si Si O Si O O O O O Si O O O O Hf O Hf Hf O O O O O O O O O Hf Hf O O O Hf O Hf O O O O Hf O Hf O O O Hf O Hf Hf O O O O Hf Hf Hf O Hf Hf O Hf O O O Hf Hf Hf O O O Hf O Hf O O O O O O O O Hf O O O O O O P P O O Pa P O O O P O O O O P O O O O O O Pa P O O", "tags": "1010011110010111110000110000100011111101010100100001000111101011010101002212212212222111212111222221221121112122122111121111221212211121211112221111111111111111111111111111", "positions_angstrom": [[2.663, 5.466, 10.247], [8.64, 5.703, 7.409], [2.159, 9.802, 9.09], [5.654, 4.928, 6.599], [6.681, 10.021, 8.709], [5.319, 0.351, 8.489], [10.026, 5.949, 12.692], [2.412, 5.793, 11.825], [1.602, 4.798, 9.174], [6.353, 4.644, 8.046], [8.553, 8.902, 7.291], [3.656, 2.218, 16.241], [1.719, 0.686, 8.39], [7.649, 1.139, 11.348], [6.716, 6.098, 11.233], [9.107, 0.558, 10.961], [4.525, 0.858, 9.823], [10.251, 1.653, 11.401], [2.967, 1.622, 5.821], [2.766, 3.223, 5.51], [8.082, 9.222, 8.788], [2.188, 3.916, 7.879], [8.15, 8.098, 9.943], [1.1, 2.331, 10.789], [8.873, 7.211, 5.262], [7.969, 4.474, 8.256], [9.904, 9.843, 5.25], [2.728, 4.519, 6.464], [9.876, 7.14, 11.615], [0.227, 0.651, 5.791], [0.451, 7.987, 6.632], [4.494, 1.259, 5.328], [4.773, 3.88, 14.459], [9.058, 10.446, 9.443], [8.383, 4.58, 9.792], [3.362, 8.8, 8.628], [1.153, 1.732, 9.347], [5.168, 7.782, 12.291], [8.563, 2.838, 5.868], [2.56, 1.922, 11.429], [8.208, 5.837, 5.838], [6.653, 3.543, 11.45], [2.876, 1.287, 7.415], [5.148, 1.566, 12.204], [8.455, 3.114, 7.482], [5.592, 3.574, 5.734], [0.984, 5.354, 12.436], [9.53, 8.482, 6.078], [0.432, 0.506, 7.407], [6.58, 5.996, 5.791], [1.726, 0.815, 5.129], [9.364, 9.708, 11.84], [4.114, 5.325, 6.725], [0.811, 6.047, 8.418], [7.326, 1.817, 5.453], [8.769, 8.279, 11.452], [3.592, 9.924, 11.821], [3.914, 0.961, 11.374], [3.834, 8.375, 11.523], [1.43, 6.865, 7.166], [6.668, 2.098, 12.222], [1.761, 5.754, 6.015], [7.669, 4.738, 11.224], [0.805, 3.87, 10.273], [8.563, 4.352, 5.182], [2.657, 7.385, 12.022], [5.712, 1.647, 7.566], [4.412, 9.68, 7.774], [5.797, 2.002, 5.996], [4.094, 8.194, 9.94], [2.737, 7.598, 7.796], [9.898, 2.016, 5.487], [8.528, 2.823, 23.128], [10.002, 9.822, 24.512], [0.414, 5.883, 16.411], [10.004, 2.822, 24.512], [2.165, 8.072, 23.409], [6.906, 2.713, 16.511], [0.798, 4.57, 24.88], [3.278, 6.322, 23.124], [2.254, 7.996, 17.28], [5.999, 6.324, 22.931], [8.857, 1.073, 24.941], [3.606, 4.572, 24.939], [8.526, 6.325, 23.128], [9.455, 1.627, 17.759], [3.385, 4.925, 19.994], [0.585, 0.599, 17.608], [0.797, 8.073, 24.883], [7.221, 2.413, 13.687], [5.998, 9.822, 22.931], [3.608, 2.058, 18.288], [4.966, 4.674, 21.294], [0.507, 6.526, 20.778], [0.751, 2.821, 22.924], [6.046, 1.072, 24.888], [3.28, 2.822, 23.124], [8.857, 8.074, 24.941], [4.752, 2.821, 24.514], [1.83, 8.078, 21.201], [7.415, 1.073, 23.416], [3.604, 1.073, 24.938], [1.734, 6.254, 19.168], [7.342, 10.302, 16.598], [7.416, 4.573, 23.414], [4.204, 6.89, 20.232], [5.995, 6.354, 20.794], [10.785, 9.796, 20.945], [0.749, 9.821, 22.925], [6.876, 1.214, 21.305], [0.749, 6.323, 22.926], [8.858, 4.575, 24.94], [7.519, 1.326, 17.876], [7.413, 8.073, 23.418], [2.167, 4.57, 23.409], [9.803, 8.055, 20.721], [8.195, 8.826, 17.471], [2.329, 6.006, 17.135], [7.448, 4.649, 21.214], [4.749, 9.822, 24.515], [8.804, 5.72, 19.381], [8.915, 4.759, 15.47], [1.873, 4.584, 21.241], [5.918, 2.913, 20.633], [2.166, 1.072, 23.408], [10.002, 6.323, 24.512], [8.718, 7.161, 16.248], [6.046, 4.571, 24.885], [5.778, 5.209, 18.938], [4.749, 6.321, 24.515], [6.001, 2.821, 22.93], [6.432, 9.872, 20.693], [7.8, 3.239, 19.379], [3.906, 2.881, 20.142], [3.604, 8.072, 24.937], [7.008, 8.048, 21.291], [0.797, 1.073, 24.88], [4.638, 9.635, 20.06], [1.156, 9.806, 19.186], [1.917, 0.917, 21.367], [0.818, 2.42, 20.728], [3.277, 9.822, 23.125], [8.526, 9.823, 23.128], [6.045, 8.072, 24.89], [9.878, 4.034, 20.732], [1.562, 2.112, 18.841], [9.981, 9.474, 17.246], [5.772, 6.237, 17.774], [3.363, 4.375, 14.247], [6.309, 5.562, 16.511], [6.421, 6.092, 13.728], [6.871, 4.029, 15.079], [9.616, 6.107, 15.671], [2.348, 3.194, 14.345], [3.131, 4.328, 18.041], [8.811, 4.891, 12.38], [2.68, 1.725, 15.16], [7.674, 10.0, 19.12], [3.165, 0.8, 14.135], [1.347, 1.369, 15.848], [9.906, 1.061, 20.68], [8.553, 4.405, 20.06], [7.574, 8.006, 12.553], [3.207, 0.132, 17.991], [4.348, 6.735, 17.497], [2.939, 5.493, 15.162], [5.682, 1.759, 18.851], [9.949, 6.565, 14.181], [3.071, 8.73, 19.007], [6.434, 6.95, 12.522], [3.414, 4.894, 12.753], [6.614, 7.428, 18.257]]}, "run_times": ["melt and quench of 2 cells with the learned potential PET-MAD, 64 runs (172 atoms): 2,131 to 17,304 s each on 4 vCPUs (AMD EPYC, Intel Xeon).", "r²SCAN relaxation, 128 runs (172 atoms): 285 to 2,963 s each on 16 vCPUs (AMD EPYC, Intel Xeon).", "HSE06 single point, 4 runs (172 atoms): 396 to 627 s each on 16 vCPUs (AMD EPYC)."]}